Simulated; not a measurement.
{"formula": "Sr2Zn4GaAl3", "space_group": "P-4m2", "property": "orbital make-up of the electronic states", "method": {"name": "r²SCAN, with Löwdin's projections of the states", "program": "our DFT code", "known_error": "In our tests on 61 crystals, our DFT code and VASP agreed within 0.05 eV on a centre and 1 point on a share nine times in ten, but another choice of orbitals often changes a share by 10 to 60% of itself, and typically moves a centre by 0.1 eV, or by 0.3 for an early metal's d and 0.7 for a metal's p."}, "notes": ["Our DFT code projects the states on free atoms' orbitals, made orthogonal by Löwdin's method, and our own script averages over energy, so counts and shares are approximate.", "A shell's centre is the mean energy of the middle 80% of its filled states, over all its element's atoms, and its marks are the means around their 10% and 90% points. Its count includes its share of the bonds, so a formally empty shell has one too.", "In our tests against measurement (in arXiv:1505.05245 and arXiv:2007.11150), r²SCAN put the d states of Zn and Cd 1.6 to 3.2 eV too high.", "Energies are from the Fermi level, and states are counted down to −17 eV. A shell may have gaps between its marks, so its centre is a mean and needn't be a level. Weight in a distant band can pull a mark far out, and the centre too.", "Densities of states are of both spins, and are converged to about 5%, except beside narrow peaks and in dips. Those at the Fermi level are averaged over about 0.1 eV, so beside a steep edge they take in its tail.", "The rest of the states lies in shells that aren't named, such as most elements' outer s, or in no orbital, as between the atoms. Most metals' empty p shells aren't projected on, so their neighbours' counts and shares take in part of that weight.", "The empty d shell of Sr is projected on for the shares, and not for the counts.", "The d shell of Sr is wide enough to take in part of the neighbours' states, so its weight at the Fermi level can be too high."], "structure": {"cell": {"a": 4.324, "c": 10.996}, "sites": [["Sr", "2g", 0, 0.5, 0.2495], ["Zn", "1a", 0, 0, 0], ["Zn", "1b", 0.5, 0.5, 0], ["Zn", "2g", 0, 0.5, 0.6355], ["Ga", "1c", 0.5, 0.5, 0.5], ["Al", "1d", 0, 0, 0.5], ["Al", "2g", 0, 0.5, 0.8707]], "relaxed_in": "r²SCAN", "starting_structure": "a calculated one from the Alexandria database"}, "values": {"filled_shells": {"Zn 3d": {"electrons_per_atom": 9.9, "centre_eV": -7.45, "lower_mark_eV": -7.7, "upper_mark_eV": -7.2}, "Ga 4s": {"electrons_per_atom": 1.4, "centre_eV": -6.13, "lower_mark_eV": -8.9, "upper_mark_eV": -2.2}, "Ga 4p": {"electrons_per_atom": 2.9, "centre_eV": -2.69, "lower_mark_eV": -6.8, "upper_mark_eV": -0.5}, "Al 3p": {"electrons_per_atom": 3.1, "centre_eV": -2.3, "lower_mark_eV": -6.5, "upper_mark_eV": -0.4}}, "states_at_the_fermi_level_per_eV_per_atom": 0.37, "mean_states_per_eV_per_atom_in_ranges_from_the_fermi_level": {"−1.5 to 0 eV": 0.48, "−0.3 to 0 eV": 0.39, "0 to 0.3 eV": 0.33, "0 to 1.5 eV": 0.26}, "shares_at_the_fermi_level_percent": {"Al 3p": 42, "Sr 4d": 27, "Ga 4p": 10, "Zn 3d": 1, "Ga 4s": 1, "the rest": 18}, "states_at_the_fermi_level_per_eV_per_atom_of_its_element": {"Sr 4d": 0.5, "Zn 3d": 0.014, "Ga 4s": 0.054, "Ga 4p": 0.39, "Al 3p": 0.51}}, "ground_state": {"method": "r²SCAN", "program": "our DFT code", "energy_above_hull_meV_per_atom": 52, "magnetic_order": "none"}, "notes_on_the_results": {"notes": ["Within 1.5 eV of the Fermi level the density of states, per eV and atom and averaged over about 0.1 eV, is highest (0.59) at −1.10 eV. It stays above half of that from −2.68 to +0.58 eV, which reaches beyond those 1.5 eV. Within 1.5 eV of the Fermi level it is lowest (0.13) at the upper end of that range."]}, "run_times": {"this_property": ["Our DFT code, r²SCAN single point with density of states, 2 runs (10 atoms, 256 k-points, 1,350-point k-mesh for the density of states): 26 to 27 s each on 16 vCPUs (AMD EPYC).", "Of these, the runs added for the analysis of the shells (methods run: r²SCAN) used 6.9 vCPU-minutes.", "Of these, the runs added for the analysis of the Fermi level (methods run: r²SCAN) used 7.2 vCPU-minutes.", "A calculation may also rest on runs that weren't added for it."]}}